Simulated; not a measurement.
{"formula": "Cs4Mg3H10", "space_group": "Cmce", "property": "effective masses", "method": {"name": "r²SCAN without spin–orbit coupling or phonons, as the bare bands' conductivity masses, averaged over each edge's carriers at 300 K", "program": "The DFT code and BoltzTraP2 26.3.1", "known_error": "In our tests against HSE06 with spin–orbit coupling, r²SCAN's mean masses were 8% off for the electrons of 12 semiconductors and 13% off for the holes of nine, which were mostly too light."}, "notes": ["A carrier's mass is the harmonic mean over directions.", "The distance to the next band is the least at one k-point, among the states within 0.1 eV of the edge.", "Coordinates of k are in the reciprocal axes of the conventional cell.", "The remaining notes are on the crystal's structure and ground state.", "The measured crystal that matches it was made under high pressure, and may be only metastable at normal pressure.", "The gap in r²SCAN is typically 20 to 30% too narrow, by our tests."], "values": {"electron_mass_mₑ": 0.6, "electron_masses_by_direction_mₑ": {"along c": 0.54, "along a": 0.57, "along b": 0.72}, "electron_density_of_states_mass_mₑ": 0.94, "effective_density_of_conduction_states_at_300_K_per_cm3": 2.3e+19, "conduction_bottom_at": "near k = (0.45, 0, 0)", "distance_to_the_next_conduction_band_eV": 0.35, "hole_mass_mₑ": 2.1, "hole_masses_by_direction_mₑ": {"along b": 1.6, "along c": 1.9, "along a": 4.2}, "hole_density_of_states_mass_mₑ": 3.7, "effective_density_of_valence_states_at_300_K_per_cm3": 1.8e+20, "valence_top_at": "Γ", "distance_to_the_next_valence_band_eV": 0.0}, "structure": {"cell": {"a": 6.236, "b": 14.729, "c": 13.708}, "sites": [["Cs", "8f", 0, 0.0464, 0.3609], ["Cs", "8f", 0, 0.2459, 0.1056], ["Mg", "4a", 0, 0, 0], ["Mg", "8f", 0, 0.1168, 0.8441], ["H", "8e", 0.25, 0.3918, 0.25], ["H", "8f", 0, 0.0235, 0.1416], ["H", "8f", 0, 0.2448, 0.8535], ["H", "16g", 0.2056, 0.0945, 0.9603]], "relaxed_in": "r²SCAN", "starting_structure": "a calculated one from the Materials Project"}, "ground_state": {"method": "r²SCAN", "program": "dft", "energy_above_hull_meV_per_atom": 0, "magnetic_order": "none"}, "run_times": {"this_property": ["r²SCAN single point with band energies, 6 runs (34 atoms, 16 k-points): from 10 s (bands at 23 k-points) to 50 s (bands at 320 k-points) on 16 vCPUs (AMD EPYC), summing to 3.5 min.", "r²SCAN single point with band energies (34 atoms, 16 k-points, bands at 1 k-point): 15 s on 4 vCPUs (AMD EPYC).", "BoltzTraP2, band interpolation and Boltzmann transport (34 atoms, 7 bands, 518 irreducible k-points): 10 s on 4 vCPUs (AMD EPYC).", "Together these used 57 vCPU-minutes."]}}